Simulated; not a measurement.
{"formula": "Fr2OsBr6", "space_group": "Fm-3m", "property": "electric field gradients and quadrupole couplings", "method": {"name": "r²SCAN+rVV10", "program": "dft", "known_error": "In our tests on 74 crystals, none a known magnet or with a U, 83 quadrupole couplings lay typically 10% from the measured ones, but small ones can be far off, and in four salts with nearly degenerate d orbitals Fe's Mössbauer splittings were mostly 1.6 to 3 times too large."}, "notes": ["The gradients are for atoms at rest. Vzz is the tensor's principal value of largest size. A coupling is the size of eQVzz/h, for the isotope's tabulated quadrupole moment Q (Stone, IAEA, INDC(NDS)-0833, 2021).", "Spin–orbit coupling is left out, which can move the gradients at and beside Os. In our tests it moved some heavy elements' by next to nothing, and Bi's in Bi₂Se₃ by over half.", "We haven't compared a gradient at Fr with measurement, so the known error doesn't cover it.", "The gradients are those of the magnetic state, whose order, uneven filling of the orbitals or slight distortion can give a site a gradient or an asymmetry that the structure's symmetry forbids. Where it makes a site's atoms differ, the largest is given. An NQR line leaves out the hyperfine field of that order, which would split it.", "The remaining notes are on the crystal's structure and ground state.", "Nearly all the compounds of Fr from which the hull is built are copies of like elements' compounds, so a missing competing phase is likelier than usual.", "The ground state's band edges weren't searched for again with spin–orbit coupling, so its gap with that may be too wide. The ground state's two gaps alone don't show whether spin–orbit coupling has inverted the bands.", "Without a U, the gap in r²SCAN+rVV10 of a compound with moments on an open d shell can be several times too narrow.", "With spin–orbit coupling a gap in r²SCAN+rVV10 is usually too narrow, unless the bands are inverted, so it needn't be nearer the real one than the gap without.", "The magnetic orders were compared without spin–orbit coupling, which is strong on Os, and can change which is lowest.", "r²SCAN+rVV10 can choose the wrong magnetic order, or give one to a crystal that really has none."], "caution": "The crystal's structure or ground state is in some doubt; see the notes after the results.", "structure": {"cell": {"a": 10.719}, "sites": [["Fr", "8c", 0.25, 0.25, 0.25], ["Os", "4a", 0, 0, 0], ["Br", "24e", 0.2333, 0, 0]], "relaxed_in": "r²SCAN+rVV10", "starting_structure": "a guess, made by putting other elements into another crystal's structure, with its cell estimated from like compounds, by learned potentials and a fit to DFT's volumes"}, "values": {"sites": {"Fr": {"Vzz_1e21_V_per_m2": -3.05, "asymmetry": 0.06}, "Os": {"Vzz_1e21_V_per_m2": null}, "Br": {"Vzz_1e21_V_per_m2": 38.0, "asymmetry": 0.2, "Vzz_axis": "along ⟨100⟩ (towards a neighbouring Os)", "isotope": "79Br", "quadrupole_coupling_size_MHz": 284, "highest_NQR_line_MHz": 143}}}, "ground_state": {"method": "r²SCAN+rVV10", "program": "dft", "energy_above_hull_meV_per_atom": 0, "magnetic_order": "antiferromagnetic"}, "notes_on_the_results": {"notes": ["In 10²¹ V/m², Vzz comes out as −36.4 (asymmetry 0.36) at Os. That isn't given as a value, since this run lacks the harder PAW data that we use for that element.", "By Löwdin's projections, Br's p orbital along the axis of Vzz holds 1.58 electrons, and the two across it 1.92 each on average. These counts move charge from anions to cations, so they compare only between sites with like neighbours, and to about 0.03 electron. In our tests such counts followed large changes of a gradient, but not always those of about 10%.", "The remaining notes are on the crystal's structure and ground state.", "In its magnetic order, a distortion strains the crystal by up to 0.5% and shifts atoms by up to 0.01 Å, which is averaged out in the structure that is given.", "By the formula's charges, its Os has four 5d electrons, and in an octahedron spin–orbit coupling usually leaves such an ion with no moment (J = 0). So the real crystal may well have no moments on Os, and no order of them. In our tests K₂OsBr₆ and Ba₂YIrO₆ kept their moments even with the coupling, though both are really non-magnetic (Warzanowski et al., doi:10.1103/PhysRevB.108.125120, 2023; and Hammerath et al., arXiv:1707.06027, 2017)."]}, "run_times": {"this_property": ["r²SCAN+rVV10 single point with electric field gradients (36 atoms, 64 k-points, spin-polarised): 3.7 min on 16 vCPUs (Intel Xeon).", "r²SCAN+rVV10 single point (36 atoms, 64 k-points, spin-polarised): 12 min on 16 vCPUs (Intel Xeon).", "Together these used 4.1 vCPU-hours."]}}